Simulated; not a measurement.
{"formula": "Sc2RhIrIn4", "space_group": "Amm2", "property": "plasma frequency and Fermi velocity", "method": {"name": "r²SCAN", "program": "The DFT code and BoltzTraP2 26.3.1", "known_error": "In our tests on 28 metals, its plasma frequencies missed the measured ones by 13% in the median and were mostly too high, most of all in the magnets Fe and FeSn, at 1.7 and 2.6 times the measured."}, "notes": ["BoltzTraP2 interpolated the bands from 551 irreducible k-points. The sums over the Fermi surface are at 300 K, without spin–orbit coupling. The plasma frequency is Drude's, unscreened. All electrons are taken to have one mean free path λ, which isn't calculated. Correlations that make electrons heavier are left out."], "caution": "The crystal's structure or ground state is in some doubt; see the notes after the results.", "values": {"plasma_frequency_eV": 4.09, "rms_fermi_velocity_1e5_m_per_s": 5.13, "resistivity_times_mean_free_path_1e-16_ohm_m2": 16.0, "lowest_plasma_frequency_eV": 3.98, "highest_plasma_frequency_eV": 4.23, "resistivity_times_mean_free_path_along_best_axis_1e-16_ohm_m2": 14.8, "resistivity_times_mean_free_path_along_worst_axis_1e-16_ohm_m2": 17.3}, "structure": {"cell": {"a": 8.626, "b": 3.778, "c": 9.983}, "sites": [["Sc", "2a", 0, 0, 0], ["Sc", "2b", 0.5, 0, 0.1436], ["Rh", "2a", 0, 0, 0.307], ["Ir", "2b", 0.5, 0, 0.8348], ["In", "4c", 0.2029, 0, 0.7109], ["In", "4c", 0.2949, 0, 0.4316]], "relaxed_in": "r²SCAN", "starting_structure": "a calculated one from the Open Quantum Materials Database"}, "ground_state": {"method": "r²SCAN", "program": "dft", "energy_above_hull_meV_per_atom": 57, "magnetic_order": "none"}, "notes_on_the_results": {"notes": ["The plasma frequency is 4.23 eV along a, 4.07 along c and 3.98 along b, with a root mean square of 4.09. On their own k-mesh, these sums have 0.50 states per eV and atom at the Fermi level.", "The resistivity times λ is 14.8 × 10⁻¹⁶ Ω m² along a, 16.2 along c and 17.3 along b, with a harmonic mean of 16.0.", "The remaining notes are on the crystal's structure and ground state.", "The crystal's relaxation moved far from the starting structure."]}, "run_times": {"this_property": ["r²SCAN single point with band energies (8 atoms, 288 k-points, bands at 88 k-points): 37 s on 4 vCPUs (Intel Xeon).", "r²SCAN single point with band energies, 4 runs (8 atoms, 288 k-points): from 13 s to 40 s (both of those: bands at 320 k-points) on 16 vCPUs, summing to 91 s.", "BoltzTraP2, band interpolation and Boltzmann transport, 3 runs (8 atoms, 4 bands): from 4 s (88 irreducible k-points) to 5 s (551 irreducible k-points) on 4 vCPUs (Intel Xeon), summing to 14 s.", "Together these used 28 vCPU-minutes."]}}